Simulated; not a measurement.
{"formula": "YScCuAl", "space_group": "F-43m", "property": "optical response and colour of a metal", "method": {"name": "r²SCAN", "program": "dft", "known_error": "In our tests on 21 metals, its reflectance near 633 nm missed the measured one by 4 percentage points in the median, but by 19 to 28 in copper, TiN and AuAl₂, and in an earlier test by 38 in VN."}, "notes": ["The spectrum is that of independent particles, without local fields or spin–orbit coupling. The free electrons' damping isn't calculated, but taken as 0.1 eV. The transitions between bands are smeared by 0.1 eV, and their lifetimes, which would smooth peaks and dips, are left out.", "A reflectance is a flat surface's at normal incidence, and the colour is that of its mirror reflection in daylight. They and ε are means over polarisations. The film is free-standing and has that mean ε, and the sunlight is AM1.5G. The sphere is far smaller than the wavelength, and a value for a range is a mean over photon energy. The dip is the lowest clear local minimum from 390 to 750 nm, and its place is only rough.", "r²SCAN puts the filled d bands of Cu too high, so any transitions from them begin too low, in a true metal by some tenths of an eV.", "The lowest plasmon is taken as the first energy at which ε₁ rises through zero with an ε₂ under 2, or under 5 if that zero is sharp. The strongest peak of energy loss can lie far higher. Over 8 eV ε₁ often grazes zero, so the plasmon can be many eV wide, and another zero could have counted. Its energy hasn't been tested against measurement."], "structure": {"cell": {"a": 6.903}, "sites": [["Y", "4a", 0, 0, 0], ["Sc", "4b", 0.5, 0.5, 0.5], ["Cu", "4c", 0.25, 0.25, 0.25], ["Al", "4d", 0.75, 0.75, 0.75]], "relaxed_in": "r²SCAN", "starting_structure": "a calculated one from the Alexandria database"}, "values": {"unscreened_plasma_energy_of_free_electrons_eV": 3.32, "lowest_plasmon_eV": 13.11, "interband_onset_eV": null, "reflectance_percent": {"450 nm": 40, "550 nm": 46, "633 nm": 51, "650 nm": 51}, "permittivity_at_633_nm": {"ε1": -0.64, "ε2": 16}, "dip_in_reflectance": {"wavelength_nm": 420, "reflectance_percent": 39}, "interband_ε2": {"0.5 eV": 75, "0.75 eV": 19, "1 eV": 13, "1.25 eV": 20, "1.5 eV": 20, "2 eV": 15, "3 eV": 11, "5 eV": 6.4}, "plasmonic_quality_−ε1/ε2_at_633_nm": 0.04, "colour_CIELAB": {"L*": 73, "a*": 3, "b*": 7, "C*": 8}, "sunlight_absorbed_by_an_opaque_piece_percent": 49, "daylight_through_a_10_nm_film_percent": 34, "absorption_of_a_small_sphere_in_water_um2_per_um3": {"400 to 700 nm": 18, "700 to 1350 nm": 6.7}, "mean_interband_ε2_from_800_to_2500_nm": 24}, "ground_state": {"method": "r²SCAN", "program": "dft", "energy_above_hull_meV_per_atom": 74, "magnetic_order": "none"}, "notes_on_the_results": {"notes": ["The mean ε₁ first rises through zero at 0.99 eV, but with an ε₂ of 15 that is too damped to count as a plasmon. The lowest zero that is sharp, or has little loss, is the plasmon at 13.11 eV.", "Up to 8 eV, the mean ε₂ of the transitions between bands has local peaks of 85 at 0.4 eV, 21 at 1.5 eV, 13 at 3.3 eV and 9.1 at 5.4 eV. It is already over 1 at 0.3 eV, the lowest energy that is looked at, so no onset is given. A clear window, in which it stays under 1 just above the plasmon, is looked for only where the plasmon lies under 5 eV.", "Between 0.5 and 5 eV, a small sphere of it in water absorbs with its most prominent peak at 4.80 eV, where its cross-section for each volume is 85 μm² per μm³ and ε is −2.8 + 5.9i. The sphere's plasmon needs ε₁ near −3.5 and a small ε₂."]}, "run_times": {"this_property": ["r²SCAN single point with independent-particle optics (4 atoms, 9×9×9 k-mesh, 58 bands, k·p interpolation between the k-points): 22 s on 4 vCPUs (AMD EPYC)."]}}